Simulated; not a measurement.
{"formula": "BaCaNi", "space_group": "P2_1/m", "property": "Bader charges", "method": {"name": "r²SCAN+rVV10, with Bader's analysis of the density", "program": "our DFT code", "known_error": "In our tests on over 100 crystals, our DFT code's and VASP's mean charges of an element differed by 0.01 e in the median, and by about 0.3 e at most, in perchlorates, where our DFT code's match a calculation with all the electrons."}, "notes": ["A Bader charge is not an oxidation state: in a salt it's usually smaller, and in an alloy it also counts how the atoms share the space.", "Our own script averages the atoms' charges, and gives any maximum of the density on a bond between two like atoms of a non-metal or metalloid to those atoms.", "Electrons between the atoms, as in an electride, count as an atom's unless the density has a maximum there."], "structure": {"cell": {"a": 6.074, "b": 4.157, "c": 8.333, "beta": 100.35}, "sites": [["Ba", "2e", 0.2071, 0.25, 0.3182], ["Ca", "2e", 0.3216, 0.25, 0.8622], ["Ni", "2e", 0.8993, 0.25, 0.9744]], "relaxed_in": "r²SCAN+rVV10", "starting_structure": "a calculated one from the Alexandria database"}, "values": {"mean_charges_e": {"Ba": 0.74, "Ca": 0.77, "Ni": -1.5}, "mean_basin_volumes_Å3": {"Ba": 41.9, "Ca": 29.7, "Ni": 31.8}}, "ground_state": {"method": "r²SCAN+rVV10", "program": "our DFT code", "energy_above_hull_meV_per_atom": 67, "magnetic_order": "none"}, "run_times": {"this_property": ["Our DFT code, r²SCAN+rVV10 single point with Bader charges (6 atoms, 420 k-points): 21 s on 16 vCPUs (AMD EPYC)."]}}